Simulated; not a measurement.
{"formula": "Hf3BSe3", "space_group": "P2_1/m", "property": "band gap", "method": {"name": "HSE06, without phonons or spin–orbit coupling", "program": "dft", "known_error": "In our tests HSE06 closed several narrow gaps, of up to 0.3 eV, and an optical one of 0.75 eV. A zero can also be false where the real crystal has a lower symmetry."}, "notes": ["The calculation keeps the crystal's symmetry, so it could miss a gap that needs orbitals or charges to order, or atoms to pair."], "values": {"band_gap_eV": 0.0}, "structure": {"cell": {"a": 7.498, "b": 3.61, "c": 10.407, "beta": 90.61}, "sites": [["Hf", "2e", 0.1007, 0.25, 0.389], ["Hf", "2e", 0.121, 0.25, 0.849], ["Hf", "2e", 0.6707, 0.25, 0.3775], ["B", "2e", 0.1196, 0.25, 0.6223], ["Se", "2e", 0.1369, 0.25, 0.1255], ["Se", "2e", 0.6195, 0.25, 0.6315], ["Se", "2e", 0.6257, 0.25, 0.1259]], "relaxed_in": "r²SCAN", "starting_structure": "a calculated one from the Alexandria database"}, "ground_state": {"method": "r²SCAN", "program": "dft", "energy_above_hull_meV_per_atom": 3, "band_gap_eV": 0.0, "band_gap_with_spin_orbit_eV": 0.0, "magnetic_order": "none"}, "run_times": {"this_property": ["HSE06 single point with band energies (14 atoms, 72 k-points, bands at 9 k-points): 4.5 min on 16 vCPUs (AMD EPYC)."]}}